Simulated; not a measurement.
{"formula": "BiInO3", "space_group": "C2/c", "property": "effective masses", "method": {"name": "r²SCAN without spin–orbit coupling or phonons, as the bare bands' conductivity masses, averaged over each edge's carriers at 300 K", "program": "The DFT code and BoltzTraP2 26.3.1"}, "notes": ["A carrier's mass is the harmonic mean over directions.", "The distance to the next band is the least at one k-point, among the states within 0.1 eV of the edge.", "Spin–orbit coupling on its heavy atoms can change the masses markedly.", "Coordinates of k are in the reciprocal axes of the conventional cell.", "The remaining notes are on the crystal's structure and ground state.", "With spin–orbit coupling a gap in r²SCAN is usually too narrow, so it needn't be nearer the real one than the gap without."], "caution": "Some of these results are doubtful; see the notes after them.", "structure": {"cell": {"a": 10.071, "b": 5.975, "c": 10.284, "beta": 108.75}, "sites": [["Bi", "8f", 0.1358, 0.1796, 0.6345], ["In", "4c", 0.25, 0.25, 0], ["In", "4e", 0, 0.2477, 0.25], ["O", "8f", 0.0799, 0.1714, 0.081], ["O", "8f", 0.1489, 0.0361, 0.8307], ["O", "8f", 0.1651, 0.4586, 0.3674]], "relaxed_in": "r²SCAN", "starting_structure": "a calculated one from the Alexandria database"}, "values": {"electron_mass_mₑ": 0.83, "electron_masses_by_direction_mₑ": {"at 9° from [10−1]": 0.55, "along b": 0.86, "at 8° from [101]": 1.6}, "electron_density_of_states_mass_mₑ": 0.89, "effective_density_of_conduction_states_at_300_K_per_cm3": 2.1e+19, "conduction_bottom_at": "zone-boundary point k = (1, 0, 0)", "distance_to_the_next_conduction_band_eV": 0.22, "hole_mass_mₑ": 4.0, "hole_masses_by_direction_mₑ": {"at 16° from [101]": 2.8, "along b": 3.9, "at 14° from [10−1]": 7.0}, "hole_density_of_states_mass_mₑ": 9.0, "effective_density_of_valence_states_at_300_K_per_cm3": 6.8e+20, "valence_top_at": "near k = (0.92, 0.3, 0.19)", "distance_to_the_next_valence_band_eV": 0.0}, "ground_state": {"method": "r²SCAN", "program": "dft", "energy_above_hull_meV_per_atom": 30, "magnetic_order": "none"}, "notes_on_the_results": {"notes": ["The remaining notes are on the crystal's structure and ground state.", "The crystal's relaxation began in space group Cc with 20 atoms in the primitive cell, and ended within 0.03 Å of the higher symmetry of space group C2/c.", "Without spin–orbit coupling, a wide gap in r²SCAN of an oxide of Bi is typically within about 10% of the measured edge of absorption."], "on_the_method": {"known_error": "We have no test on bands as narrow as its holes', whose masses depend strongly on the functional, and whose real carriers often hop as small polarons."}}, "run_times": {"this_property": ["r²SCAN single point with band energies, 5 runs (20 atoms, 32 k-points): from 10 s (bands at 60 k-points) to 35 s (bands at 320 k-points) on 16 vCPUs (AMD EPYC), summing to 1.8 min.", "r²SCAN single point with band energies (20 atoms, 32 k-points, bands at 1 k-point): 15 s on 4 vCPUs (AMD EPYC).", "BoltzTraP2, band interpolation and Boltzmann transport (20 atoms, 7 bands, 578 irreducible k-points): 8 s on 4 vCPUs (AMD EPYC).", "Together these used 30 vCPU-minutes."]}}